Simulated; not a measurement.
{"formula": "Ba2NdSbO6", "space_group": "R-3", "property": "point defect", "of": {"defect": "Nd vacancy"}, "method": {"name": "HSE06 supercell at one k-point, with the atoms held where r²SCAN left them after a search in PBEsol, and corrected for its size", "program": "VASP 6.6.1, with our DFT code for the band gap and the permittivities, and pydefect 0.10.1 for the correction"}, "notes": ["Charges from +3 to −3 were calculated, in a supercell of 60 atoms whose images lie 10.5 Å apart. There, at one mean-value k-point, away from Γ, VASP relaxed 47 defect structures with PBEsol, and then, with r²SCAN, the best at each charge that the defect held. A relaxation stops, often at its first step in the second functional, once it is predicted to gain under 4 meV more in the first or 8 meV in the second, and that gain is counted. One that runs out of steps may have up to 50 meV left. The size correction (after Kumagai and Oba) uses a static permittivity of 21 to 26 by axis.", "The remaining notes are on the crystal's structure and ground state.", "Nd is calculated as trivalent, with its 4f electrons held in the core, so their moment and levels are left out. Its PAW file is pslibrary's, regenerated with an added f projector that was set by agreement with VASP.", "The gap in r²SCAN is usually too narrow, but the 4f levels that are left out, above all Pr's and Tb's, can really lie inside a wide gap, and make the real one narrower still.", "The ground state's values with spin–orbit coupling are our DFT code's without it, plus the changes that VASP finds in r²SCAN, since our DFT code can't add it with our PAW files that hold 4f electrons in the core."], "caution": "Some of these results are doubtful; see the notes after them.", "structure": {"cell": {"a": 6.087, "c": 14.798}, "sites": [["Ba", "6c", 0, 0, 0.251], ["Nd", "3a", 0, 0, 0], ["Sb", "3b", 0, 0, 0.5], ["O", "18f", 0.0273, 0.4727, 0.2443]], "relaxed_in": "r²SCAN", "starting_structure": "a calculated one from the Materials Project"}, "values": {"stable_charges": null, "transition_levels": null}, "ground_state": {"method": "r²SCAN", "program": "our DFT code", "energy_above_hull_meV_per_atom": 0, "magnetic_order_without_4f_moments": "none"}, "notes_on_the_results": {"notes": ["VASP then ran HSE06 on eight of the defect's structures and on the perfect cell, with the atoms held. Those are the states that were stable in r²SCAN or might become so, and the hybrid hasn't tested any other charge. The valence-band top is the perfect cell's highest level, moved by r²SCAN's step from its k-point to the true top, and the gap of 5.7 eV is HSE06's by our DFT code. These values leave out spin–orbit coupling, which hardly changes the ground state's gap. The 4f electrons of Nd are held in the core, so any band edge, level or trapping that they would bring is left out.", "Its levels in HSE06 aren't settled, since not every run finished soundly.", "Counting from the valence-band top, the study from r²SCAN's energies, in the same gap, has (+3/+2) at 0.86 eV; (+2/+1) at 1.30 eV; (+1/−3) at 1.38 eV.", "These further numbers aren't settled. By HSE06's own states, at +3, +2, +1, 0, −1, −2 and −3, (+3/+2) lies 0.98 eV above the valence-band top, the metastable (−2/−3) lies 1.13 eV above the valence-band top, (+2/0) lies 1.33 eV above the valence-band top and (0/−3) lies 1.43 eV above the valence-band top."], "on_the_method": {"known_error": "This sort of defect wasn't checked systematically, but donors' levels deeper than 0.1 eV were 0.3 eV from measured ones on average, and anion vacancies' 0.5 eV."}}, "run_times": {"this_property": ["Our DFT code, r²SCAN single point (10 atoms, 4×4×4 k-mesh): 4 s on 4 vCPUs (AMD EPYC).", "Our DFT code, HSE06 single point with band energies (10 atoms, 3×3×3 k-mesh, bands at 1 k-point): 17 s on 16 vCPUs (Intel Xeon).", "Our DFT code, r²SCAN single point with band energies (10 atoms, 5×5×5 k-mesh, bands at 4 k-points): 8 s on 4 vCPUs (Intel Xeon).", "Our DFT code, r²SCAN DFPT Γ-point phonons, permittivity and Born charges with their ground state (10 atoms, 4×4×4 k-mesh, 4×4×4 k-mesh for the field's response in a reduced basis, 8×8×8 k-mesh for the sum of the electric susceptibility): 2.8 min on 16 vCPUs (AMD EPYC).", "pydefect, finite-size charge corrections, 60 runs: 2 to 3 s each on 4 vCPUs, summing to 2.2 min.", "Its runs, timed or not, include those on the perfect crystal, and the semilocal search for the defect's structures."]}}